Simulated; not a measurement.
{"formula": "SrCoO3", "space_group": "C222_1", "property": "refractive index and optical absorption", "method": {"name": "r²SCAN+U by independent particles, moved to HSE06's gap, without excitons, local fields, phonons or spin–orbit coupling", "program": "dft", "known_error": "We have no test on magnets, and in our tests on 54 other crystals with direct gaps over 1.2 eV, it missed the refractive index measured below the gap by 3% on average."}, "notes": ["In a magnet one shift for all transitions is crude, and those within an ion's own shell, which colour many such crystals, are missing.", "The onsets share the error of HSE06's gap. In our tests on 44 magnetic insulators of 3d metals, HSE06 missed the measured gap, mostly an edge of absorption, by 0.7 eV on average, and was usually too wide.", "Coordinates of k are in the reciprocal axes of the conventional cell.", "The remaining notes are on the crystal's structure and ground state.", "In our tests on oxides, the gap in r²SCAN with a U missed measured ones by 0.5 eV on average, and was about as often too wide as too narrow.", "r²SCAN+U can choose the wrong magnetic order, or give one to a crystal that really has none."], "caution": "The crystal's structure or ground state is in some doubt; see the notes after the results.", "structure": {"cell": {"a": 5.452, "b": 9.316, "c": 8.989}, "sites": [["Sr", "4a", 0.0226, 0, 0], ["Sr", "4b", 0, 0.3355, 0.25], ["Co", "8c", 0.0158, 0.3342, 0.8874], ["O", "4a", 0.5527, 0, 0], ["O", "4b", 0, 0.8161, 0.25], ["O", "8c", 0.1917, 0.2461, 0.4836], ["O", "8c", 0.2251, 0.4085, 0.7372]], "relaxed_in": "r²SCAN+U (U = 2.3 eV on Co)", "starting_structure": "a calculated one from the Open Quantum Materials Database"}, "values": {"refractive_index_at_long_wavelengths": 2.67, "electronic_permittivity": 7.13, "refractive_index_at_589_nm": 3.19, "refractive_index_at_589_nm_by_polarisation": {"along a": 3.0, "along b": 3.17, "along c": 3.39}, "birefringence_at_long_wavelengths": 0.256, "birefringence_at_589_nm": 0.387, "abbe_number": null, "onset_of_direct_absorption_at_1_per_μm_eV": 2.32, "onset_above_band_gap_eV": 0.1, "onset_of_direct_absorption_at_10_per_μm_eV": 2.48, "direct_absorption_at_589_nm_per_μm": 0, "efficiency_of_an_ideal_solar_cell_0.5_μm_thick_by_direct_absorption_percent": 15.2}, "ground_state": {"method": "r²SCAN+U", "program": "dft", "energy_above_hull_meV_per_atom": 39, "magnetic_order": "antiferromagnetic"}, "notes_on_the_results": {"notes": ["Every transition is moved up by 1.05 eV, which makes the least direct gap 2.31 eV, as in HSE06. The band gap in HSE06 is 2.23 eV, and without phonons nothing is absorbed between the two.", "The transition across r²SCAN+U's least direct gap, at a point near k = (0.65, 0.02, 0.01), is weak: its Kane energy 2|p|²/m is 0.02 eV, as a mean over polarisations (0.00 along a, 0.00 along b and 0.05 along c). No transition at that point up to 3.0 eV higher has a mean Kane energy of 1 eV.", "The polarisations' onsets lie close together: their spread, from where one reaches 1 per μm to where all do, is 0.01 eV.", "Up to 9 eV, the mean ε₂, smoothed by 0.1 eV, has a peak of 10 at 2.9 eV.", "The mean index rises by 0.8736 from 656 to 486 nm, for an Abbe number of 2.5, which doesn't count, since the crystal absorbs at or near those wavelengths.", "Sunlight (AM1.5G) offers 10.2 mA/cm² above the band gap of 2.23 eV, of which a film 500 nm thick on a mirror, with no reflection at its front, absorbs 8.6 by direct transitions. With only the radiative loss of a perfect absorber with that gap, a film's efficiency would be 15.2%.", "The remaining notes are on the crystal's structure and ground state.", "Another structure of this formula, one built by analogy with a form of BaSr₃Co₄O₁₂, in space group Pnma, lies 36 meV per atom below the crystal."]}, "run_times": {"this_property": ["HSE06 single point with band energies (20 atoms, 32 k-points, bands at 3 k-points, spin-polarised): 70 s on 16 vCPUs (AMD EPYC).", "r²SCAN+U single point with independent-particle optics (20 atoms, 180 k-points, 183 bands, k·p interpolation between the k-points, spin-polarised): 3.2 min on 16 vCPUs (Intel Xeon).", "r²SCAN+U single point with independent-particle optics (20 atoms, 180 k-points, 1 k-point for the optics, 66 empty bands, spin-polarised): 3.1 min on 16 vCPUs (Intel Xeon).", "Together these used 2.0 vCPU-hours."]}}